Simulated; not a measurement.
{"formula": "CsLiSO4", "space_group": "Pnma", "property": "the elastic constants, and the bulk, shear and Young's moduli", "method": {"name": "small strains, starting from the crystal as relaxed in RPBE", "program": "our DFT code", "run_in": "RPBE", "as_run": ["Our DFT code strained the relaxed crystal, in RPBE."], "in_general": "The cell is strained slightly along each independent direction, its atoms are relaxed, and the elastic constants are read from the stresses, in the ground state's own method and magnetic order. The moduli are Hill's means for a dense polycrystal at 0 K. They say how a perfect crystal gives at first, and nothing of when it yields or breaks. Our DFT code, VASP or ABINIT gives the forces and stresses, and our own scripts fit the constants to them. Outside our DFT code they also relax the atoms, and they correct VASP's stress for its cutoff."}, "notes": ["Our DFT code strained the relaxed crystal, in RPBE."], "caution": "Some of these results are doubtful; see the notes after them.", "values": {"bulk_modulus_in_GPa": null, "shear_modulus_in_GPa": null, "Young's_modulus_in_GPa": null}, "structure": {"cell": {"a": 9.311, "b": 5.635, "c": 9.876}, "sites": [["Cs", "4c", 0.0082, 0.25, 0.2021], ["Li", "4c", 0.3349, 0.25, 0.9102], ["S", "4c", 0.2066, 0.25, 0.579], ["O", "4c", 0.0477, 0.25, 0.6015], ["O", "4c", 0.2833, 0.25, 0.7126], ["O", "8d", 0.2493, 0.5327, 0.0002]], "relaxed_in": "RPBE", "starting_structure": "a measured one from the Crystallography Open Database"}, "notes_on_the_results": {"notes": ["Stiffness: a strain of about 1% moves atoms by up to 0.34 Å, too far for the stresses to be taken as linear in it, so there are no reliable elastic constants. The crystal is very soft along that motion, or unstable. Atoms of the site O2 move furthest, one of them roughly along b, under the strain ε₁ = +1%, ε₄ = +1.5% (x along a and y in the plane of a and b).", "A linear fit to the stresses all the same gives, in GPa, C₁₁ = 31.2, C₁₂ = 11.2, C₁₃ = 14.9, C₂₂ = 50.6, C₂₃ = 23.2, C₃₃ = 43.7, C₄₄ = 11.4, C₅₅ = 13.3, C₆₆ = 7.3 (atoms relaxed under strains of about 1%, x along a and y in the plane of a and b). Hill's mean of those gives a bulk modulus of 24.0 GPa and a shear modulus of 11.1 GPa. These numbers may be far off, and don't count as results."]}, "run_times": {"this_calculation": ["Our DFT code, RPBE relaxation in a fixed cell for the elastic constants, 6 runs (28 atoms, 54 k-points): from 44 s (9 steps) to 2.6 min (25 steps) on 16 vCPUs, summing to 7.9 min."]}}